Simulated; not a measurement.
{"formula": "BaIrAuSb2", "space_group": "P4/nmm", "property": "relaxed structure and formation energy", "method": {"name": "r²SCAN+rVV10", "program": "dft"}, "notes": ["A learned potential took the relaxation's first steps, and DFT finished it. No distortion of lower symmetry was looked for, except any that an order of spins or orbitals brings, so the crystal may be unstable against one.", "The values with spin–orbit coupling rest on a further run, with no atom moved. All the others leave it out.", "The hull is built from a list of measured and predicted phases of these elements, in the same method. Most of those were relaxed by a learned potential and then loosely by DFT, which in a few left the potential's cell as it was.", "In our tests the cohesive energies of 22 transition metals missed by 0.4 eV per atom on average, and a compound carries its elements' errors in proportion.", "The states at the Fermi level are averaged over about 0.1 eV.", "A label such as Sb1 counts that element's sites, in the structure's order.", "The formation energy is relative to bcc Ba, fcc Ir, fcc Au and rhombohedral Sb.", "Our list of phases has no other structure of this formula, so none was compared."], "structure": {"origin_choice": 2, "cell": {"a": 4.786, "c": 10.625}, "sites": [["Ba", "2c", 0.25, 0.25, 0.2475], ["Ir", "2c", 0.25, 0.25, 0.6087], ["Au", "2a", 0.75, 0.25, 0], ["Sb", "2b", 0.75, 0.25, 0.5], ["Sb", "2c", 0.25, 0.25, 0.8545]], "relaxed_in": "r²SCAN+rVV10", "before_relaxation": {"source": "a calculated one from the Open Quantum Materials Database", "space_group": "P2_1/m", "cell": {"a": 4.838, "b": 4.828, "c": 10.811, "beta": 90.68}, "sites": [["Ba", "2e", 0.244, 0.25, 0.2487], ["Ir", "2e", 0.2527, 0.25, 0.6086], ["Au", "2e", 0.7734, 0.25, 0], ["Sb", "2e", 0.2696, 0.25, 0.8534], ["Sb", "2e", 0.7498, 0.25, 0.5002]]}}, "values": {"formation_energy_eV_per_atom": -0.702, "energy_above_hull_meV_per_atom": 63, "cohesive_energy_eV_per_atom": 4.55, "band_gap_eV": 0.0, "states_at_fermi_level_per_eV_per_atom": 0.37, "unenhanced_sommerfeld_coefficient_mJ_per_K2_per_mol_of_atoms": 0.87, "density_g_per_cm3": 10.51, "volume_Å3_per_atom": 24.34, "magnetic_order": "none", "formation_energy_with_spin_orbit_eV_per_atom": -0.694, "band_gap_with_spin_orbit_eV": 0.0, "states_at_fermi_level_with_spin_orbit_per_eV_per_atom": 0.36, "dimensions_of_bonding": 3, "is_polar": false, "nearest_neighbours_Å": {"Ir–Sb": 2.61, "Au–Sb": 2.85, "Ba–Sb": 3.55}, "neighbours": {"Ba": "8 Sb (4 at 3.55 and 4 at 3.59 Å), 4 Au at 3.56 Å and 5 Ir (4 at 3.71 and 1 at 3.84 Å) [1 more Sb at 4.18 Å]", "Ir": "5 Sb (1 at 2.61 and 4 at 2.66 Å) and 5 Ba (4 at 3.71 and 1 at 3.84 Å)", "Au": "4 Sb at 2.85 Å, 4 Au at 3.38 Å and 4 Ba at 3.56 Å", "Sb1": "4 Ir at 2.66 Å, 4 Sb at 3.38 Å and 4 Ba at 3.59 Å", "Sb2": "1 Ir at 2.61 Å, 4 Au at 2.85 Å and 4 Ba at 3.55 Å [1 more Ba at 4.18 Å]"}, "lowest_mixture_of_other_formulas": [{"formula": "BaAuSb", "space_group": "P6_3/mmc", "share_of_atoms": 0.6, "formation_energy_eV_per_atom": -1.061, "structure_is_from": "the Materials Project"}, {"formula": "IrSb2", "space_group": "P2_1/c", "share_of_atoms": 0.3, "formation_energy_eV_per_atom": -0.43, "structure_is_from": "the Materials Project"}, {"formula": "Ir", "share_of_atoms": 0.1}], "energy_above_that_mixture_meV_per_atom": 63}, "notes_on_the_results": {"notes": ["The crystal's relaxation began in space group P2_1/m with 10 atoms in the primitive cell, and ended within 0.03 Å of the higher symmetry of space group P4/nmm.", "No lower state came from starting with parallel or opposed spins."], "on_the_method": {"known_error": "On compounds with a large volume per atom in our tests, it missed measured formation enthalpies by 0.06 eV per atom and volumes by 1.7% on average. Its competing phases and elements may have used any of our builds. Put on one zero, their energies agreed within 0.13 meV per atom in nine of ten, but about one magnetic run in fifty ended in another state."}}, "run_times": {"relaxation_and_ground_state": ["The learned potential PET-MAD, first guess at the structure, which DFT may not use (10 atoms): 16 s on 4 vCPUs (AMD EPYC).", "r²SCAN+rVV10 single point, 2 runs (10 atoms): 12 s (128 k-points, light settings) and 17 s (40 k-points, spin-polarised) on 4 vCPUs (AMD EPYC).", "r²SCAN+rVV10 single point, 8 runs (spin-polarised, light settings): from 6 s (10 atoms, 128 k-points) to 35 s (20 atoms, 64 k-points) on 16 vCPUs (AMD EPYC), summing to 2.5 min.", "r²SCAN+rVV10 relaxation, 2 runs (10 atoms): 17 s (168 k-points, 7 steps) and 21 s (384 k-points, 5 steps) on 16 vCPUs (AMD EPYC).", "r²SCAN+rVV10 single point with band energies (10 atoms, 196 k-points, bands at 232 k-points): 16 s on 16 vCPUs (AMD EPYC).", "r²SCAN+rVV10 single point with density of states (10 atoms, 72 k-points, 576-point k-mesh for the density of states): 16 s on 16 vCPUs (AMD EPYC).", "r²SCAN+rVV10+SOC single point with density of states (10 atoms, 72 k-points, 576-point k-mesh for the density of states): 45 s on 16 vCPUs (AMD EPYC).", "Together these used 73 vCPU-minutes."]}}